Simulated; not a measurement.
{"formula": "Rb2TeSe", "space_group": "Pnma", "property": "electric field gradients and quadrupole couplings", "method": {"name": "r²SCAN+rVV10", "program": "dft", "known_error": "In our tests on 74 crystals, 83 quadrupole couplings of various elements lay typically 10% from the measured ones, and within 25% four times in five, though small ones can be far off."}, "notes": ["The gradients are for atoms at rest. Vzz is the tensor's principal value of largest size. A coupling is the size of eQVzz/h, for the isotope's tabulated quadrupole moment Q (Stone, IAEA, INDC(NDS)-0833, 2021).", "Spin–orbit coupling is left out, which can move the gradients at and beside Te. In our tests it moved some heavy elements' by next to nothing, and Bi's in Bi₂Se₃ by over half.", "The remaining notes are on the crystal's structure and ground state.", "The gap in r²SCAN+rVV10 is typically 20 to 30% too narrow, by our tests."], "values": {"sites": {"Rb": {"Vzz_1e21_V_per_m2": 4.05, "asymmetry": 0.69, "Vzz_axis": "at 84° to its shortest bond (to Se)", "isotope": "87Rb", "quadrupole_coupling_size_MHz": 13.1, "highest_NQR_line_MHz": 7.03}, "Te": {"Vzz_1e21_V_per_m2": 101, "asymmetry": 0.02}, "Se": {"Vzz_1e21_V_per_m2": -26.3, "asymmetry": 0.64}}}, "structure": {"cell": {"a": 9.431, "b": 9.756, "c": 6.511}, "sites": [["Rb", "8d", 0.1252, 0.0479, 0.2523], ["Te", "4c", 0.125, 0.25, 0.7506], ["Se", "4c", 0.3762, 0.25, 0.4899]], "relaxed_in": "r²SCAN+rVV10", "starting_structure": "a calculated one from the Alexandria database"}, "ground_state": {"method": "r²SCAN+rVV10", "program": "dft", "energy_above_hull_meV_per_atom": 0, "magnetic_order": "none"}, "run_times": {"this_property": ["r²SCAN+rVV10 single point with electric field gradients (16 atoms, 72 k-points): 6 s on 16 vCPUs (AMD EPYC)."]}}